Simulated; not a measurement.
{"formula": "Zr3Au4Al2", "space_group": "C2/m", "property": "relaxed structure and formation energy", "method": {"name": "r²SCAN", "program": "our DFT code", "known_error": "On alloys and other crystals with few anions or none in our tests, it missed measured formation enthalpies by 0.05 eV per atom and volumes by 1.5% on average. Its competing phases and elements may have used any of our builds. Put on one zero, their energies agreed within 0.13 meV per atom in nine of ten, but about one magnetic run in fifty ended in another state."}, "notes": ["A learned potential took the relaxation's first steps, and DFT finished it. No distortion of lower symmetry was looked for, except any that an order of spins or orbitals brings, so the crystal may be unstable against one.", "The values with spin–orbit coupling rest on a further run, with no atom moved and the spins started along c. All the others leave it out. In our tests on six compounds, our DFT code and VASP differed by 0.01 eV per atom on average in the coupling's effect on the formation energy.", "The hull is built from a list of measured and predicted phases of these elements, in the same method. Most of those were relaxed by a learned potential and then loosely by DFT, which in a few left the potential's cell as it was.", "In our tests the cohesive energies of 22 transition metals missed by 0.4 eV per atom on average, and a compound carries its elements' errors in proportion.", "The states at the Fermi level are averaged over about 0.1 eV.", "A label such as Zr1 counts that element's sites, in the structure's order.", "The formation energy is relative to ω-Zr (lower in r²SCAN than its usual form), fcc Au and fcc Al.", "Our list of phases has no other structure of this formula, so none was compared."], "caution": "Some of these results are doubtful; see the notes after them.", "values": {"formation_energy_eV_per_atom": -0.645, "energy_above_hull_meV_per_atom": 27, "cohesive_energy_eV_per_atom": 4.86, "band_gap_eV": 0.0, "states_at_fermi_level_per_eV_per_atom": 0.45, "unenhanced_sommerfeld_coefficient_mJ_per_K2_per_mol_of_atoms": 1.05, "density_g_per_cm3": 11.27, "volume_Å3_per_atom": 18.26, "magnetic_order": "ferrimagnetic", "kind_of_order_is_decided_in_this_method": false, "net_moment_μB_per_formula_unit": 0.0, "formation_energy_with_spin_orbit_eV_per_atom": -0.682, "band_gap_with_spin_orbit_eV": 0.0, "states_at_fermi_level_with_spin_orbit_per_eV_per_atom": 0.45, "dimensions_of_bonding": 3, "is_polar": false, "nearest_neighbours_Å": {"Au–Al": 2.57, "Zr–Au": 2.97, "Zr–Zr": 2.98}, "neighbours": {"Zr1": "8 Au (4 at 2.97, 2 at 3.02 and 2 at 3.20 Å), 2 Zr at 3.00 Å and 4 Al at 3.07 Å", "Zr2": "2 Zr at 2.98 and 3.00 Å, 4 Al (1 at 3.00, 1 at 3.06 and 2 at 3.08 Å) and 8 Au at 3.01 to 3.09 Å", "Au1": "3 Al (2 at 2.61 and 1 at 2.85 Å), 2 Au at 2.80 and 3.17 Å and 6 Zr at 3.02 to 3.09 Å", "Au2": "2 Al at 2.57 and 2.97 Å, 3 Au (2 at 2.77 and 1 at 3.17 Å) and 6 Zr at 2.97 to 3.20 Å", "Al": "5 Au at 2.57 to 2.97 Å and 6 Zr at 3.00 to 3.08 Å"}, "shortest_distances_of_other_pairs_Å": {"Al–Al": 3.89}, "lowest_mixture_of_other_formulas": [{"formula": "ZrAuAl", "space_group": "Pnma", "share_of_atoms": 0.667, "formation_energy_eV_per_atom": -0.689, "structure_is_from": "Alexandria"}, {"formula": "ZrAu2", "space_group": "I4/mmm", "share_of_atoms": 0.333, "formation_energy_eV_per_atom": -0.637, "structure_is_from": "the Materials Project"}], "energy_above_that_mixture_meV_per_atom": 27}, "structure": {"cell": {"a": 10.026, "b": 4.594, "c": 8.481, "beta": 122.7}, "sites": [["Zr", "2a", 0, 0, 0], ["Zr", "4i", 0.3377, 0, 0.3272], ["Au", "4i", 0.0687, 0, 0.3936], ["Au", "4i", 0.2912, 0, 0.9443], ["Al", "4i", 0.384, 0, 0.7144]], "relaxed_in": "r²SCAN", "before_relaxation": {"source": "a calculated one from the Alexandria database", "space_group": "C2/m", "cell": {"a": 10.077, "b": 4.644, "c": 8.548, "beta": 123.29}, "sites": [["Zr", "2a", 0, 0, 0], ["Zr", "4i", 0.3364, 0, 0.3271], ["Au", "4i", 0.0685, 0, 0.3937], ["Au", "4i", 0.2919, 0, 0.9455], ["Al", "4i", 0.3866, 0, 0.7164]]}}, "notes_on_the_results": {"notes": ["The relaxed crystal is itself among the listed phases, one from Alexandria.", "The magnetic order is undecided, since the lowest states are too close to rank with confidence. DFT often gives a metal weak moments that the real one lacks, so this one's may not be real."]}, "run_times": {"relaxation_and_ground_state": ["The learned potential PET-MAD, first guess at the structure, which DFT may not use (9 atoms): 8 s on 4 vCPUs (Intel Xeon).", "Our DFT code, r²SCAN single point, 2 runs (9 atoms): 18 s (240 k-points, light settings) and 20 s (60 k-points, spin-polarised) on 4 vCPUs.", "Our DFT code, r²SCAN single point, 12 runs (spin-polarised): from 11 s (9 atoms, 240 k-points, light settings) to 1.8 min (36 atoms, 60 k-points, light settings) on 16 vCPUs, summing to 6.6 min.", "Our DFT code, r²SCAN relaxation, 4 runs (spin-polarised): from 28 s (9 atoms, 240 k-points, 5 steps) to 3.1 min (18 atoms, 288 k-points, 4 steps) on 16 vCPUs, summing to 5.0 min.", "Our DFT code, r²SCAN single point with band energies (9 atoms, 576 k-points, bands at 403 k-points, spin-polarised): 45 s on 16 vCPUs (AMD EPYC).", "Our DFT code, r²SCAN single point with density of states (9 atoms, 120 k-points, 960-point k-mesh for the density of states, spin-polarised): 24 s on 16 vCPUs (AMD EPYC).", "Our DFT code, r²SCAN+SOC single point with density of states (9 atoms, 120 k-points, 960-point k-mesh for the density of states): 47 s on 16 vCPUs (AMD EPYC).", "Together these used 3.7 vCPU-hours."]}}